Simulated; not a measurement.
{"formula": "Rb3GdBr6", "space_group": "C2", "property": "effective masses", "method": {"name": "r²SCAN+rVV10 without spin–orbit coupling or phonons, as the bare bands' conductivity masses, averaged over each edge's carriers at 300 K", "program": "The DFT code and BoltzTraP2 26.3.1"}, "notes": ["A carrier's mass is the harmonic mean over directions.", "The distance to the next band is the least at one k-point, among the states within 0.1 eV of the edge.", "A density-of-states mass is that of one band with both spins which would hold as many carriers.", "Spin–orbit coupling on its heavy atoms can change the masses markedly.", "The moments are held in their order, which a real crystal may have lost at 300 K. Another order, even of nearly the same energy, can halve or double a heavy mass.", "Values are capped at 50 mₑ. A heavier mass is only rough, and the interpolation's noise can make it far too light.", "Coordinates of k are in the reciprocal axes of the conventional cell.", "The remaining notes are on the crystal's structure and ground state.", "The gap of a halide in r²SCAN+rVV10 is typically 25 to 35% too narrow, by our tests.", "r²SCAN+rVV10 can choose the wrong magnetic order, or give one to a crystal that really has none."], "caution": "Some of these results are doubtful; see the notes after them.", "values": {"electron_mass_mₑ": "over 50", "electron_masses_by_direction_mₑ": {"along b": "over 50", "at 9° from a": "over 50", "at 9° from the normal to the ab plane": "over 50"}, "electron_density_of_states_mass_mₑ": 25, "effective_density_of_conduction_states_at_300_K_per_cm3": 3.1e+21, "conduction_bottom_at": "zone-boundary point k = (0, 1, 0.5)", "distance_to_the_next_conduction_band_of_its_spin_eV": 0.05, "distance_to_the_conduction_bottom_of_the_other_spin_eV": 1.1, "hole_mass_mₑ": 9.0, "hole_masses_by_direction_mₑ": {"at 4° from [101]": 6.2, "along b": 8.3, "along [10−1]": 20}, "hole_density_of_states_mass_mₑ": 10, "effective_density_of_valence_states_at_300_K_per_cm3": 7.9e+20, "valence_top_at": "zone-boundary point k = (0.5, 0.5, −0.5)", "distance_to_the_next_valence_band_of_its_spin_eV": 0.0, "distance_to_the_valence_top_of_the_other_spin_eV": 0.0}, "structure": {"cell": {"a": 8.381, "b": 13.874, "c": 7.948, "beta": 110.99}, "sites": [["Rb", "2a", 0, 0, 0], ["Rb", "2a", 0, 0.3196, 0], ["Rb", "2b", 0, 0.8457, 0.5], ["Gd", "2a", 0, 0.6556, 0], ["Br", "4c", 0.1944, 0.6588, 0.7731], ["Br", "4c", 0.2142, 0.8013, 0.2166], ["Br", "4c", 0.2212, 0.5128, 0.2204]], "relaxed_in": "r²SCAN+rVV10", "starting_structure": "a calculated one, made by putting other elements into a structure from the Materials Project or the Crystallography Open Database and relaxing it with the learned potential PET-OMat"}, "ground_state": {"method": "r²SCAN+rVV10", "program": "dft", "energy_above_hull_meV_per_atom": 70, "magnetic_order": "ferromagnetic", "kind_of_order_is_decided_in_this_method": false}, "notes_on_the_results": {"notes": ["The conduction band comes within 0.02 eV of its bottom at the zone-boundary point k = (0.5, 0.5, −0.5) too.", "Electrons, whose edge lies at the zone-boundary point k = (0, 1, 0.5): 7100 mₑ along b, 7800 at 9° from a and 10000 at 9° from the normal to the ab plane, with a harmonic mean of 8100. Their band comes within 0.02 eV of that edge at the zone-boundary point k = (0.5, 0.5, −0.5), where the gap counts as direct. Their density-of-states mass, that of one band with both spins which would hold as many carriers as all their valleys do, is 24.6 mₑ. At the edge's own wavevector, the next band of its spin lies 0.06 eV higher. Among the states within 0.1 eV of the edge, that vertical distance falls to about 0.05 eV. The other spin's edge lies about 1.10 eV higher.", "HSE06 puts the conduction bottom at zone-boundary point k = (0, 1, 0), so the electrons' masses may differ from these.", "The conduction bottom is probably gadolinium's empty 4f level, as it chiefly was in 161 of the 162 similar crystals with such heavy electrons whose edges we analysed. The electrons' masses then depend strongly on where that level falls, and in one repeat a second code's was nearly three times as heavy.", "The remaining notes are on the crystal's structure and ground state.", "The magnetic order is undecided, since the lowest states are too close to rank with confidence. The spins lie 7.9 Å or more apart and hardly couple, so they would be paramagnetic at all but the lowest temperatures."], "on_the_method": {"known_error": "We have no test on magnets or on bands as narrow as its electrons' and holes', whose masses depend strongly on the functional, and whose real carriers often hop as small polarons."}}, "run_times": {"this_property": ["r²SCAN+rVV10 single point with band energies, 5 runs (10 atoms, 96 k-points, spin-polarised): from 19 s (bands at 88 k-points) to 2.5 min (bands at 320 k-points) on 16 vCPUs, summing to 6.3 min.", "BoltzTraP2, band interpolation and Boltzmann transport (10 atoms, 25 bands, 353 irreducible k-points): 8 s on 4 vCPUs (AMD EPYC).", "Together these used 1.7 vCPU-hours."]}}